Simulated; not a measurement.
{"formula": "NdDy2In3Se6", "space_group": "C2/m", "property": "effective masses", "method": {"name": "r²SCAN+rVV10 without spin–orbit coupling or phonons, as the bare bands' conductivity masses, averaged over each edge's carriers at 300 K", "program": "Our DFT code and BoltzTraP2 26.3.1", "known_error": "We have no test with 4f electrons in the core, and in our tests against HSE06 with spin–orbit coupling, r²SCAN's mean masses were 8% off for the electrons of 12 semiconductors and 13% off for the holes of nine, which were mostly too light."}, "notes": ["A carrier's mass is the harmonic mean over directions.", "The distance to the next band is the least at one k-point, among the states within 0.1 eV of the edge.", "Spin–orbit coupling on its heavy atoms can change the masses markedly.", "Real 4f levels, which are left out, can lie within the gap, and then take the place of a band edge.", "Coordinates of k are in the reciprocal axes of the conventional cell.", "The remaining notes are on the crystal's structure and ground state.", "Nd and Dy are calculated as trivalent, with their 4f electrons held in the core, so those moments and levels are left out. Their PAW files are pslibrary's, regenerated with an added f projector that was set by agreement with VASP."], "caution": "The crystal's structure or ground state is in some doubt; see the notes after the results.", "values": {"electron_mass_mₑ": 0.68, "electron_masses_by_direction_mₑ": {"along a": 0.45, "along b": 0.5, "normal to the ab plane": 5.5}, "electron_density_of_states_mass_mₑ": 2.4, "effective_density_of_conduction_states_at_300_K_per_cm3": 9.4e+19, "conduction_bottom_at": "zone-boundary point k = (0.5, 0.5, −0.5)", "distance_to_the_next_conduction_band_eV": 0.21, "hole_mass_mₑ": 0.23, "hole_masses_by_direction_mₑ": {"normal to the ab plane": 0.13, "along a": 0.36, "along b": 0.36}, "hole_density_of_states_mass_mₑ": 0.25, "effective_density_of_valence_states_at_300_K_per_cm3": 3.1e+18, "valence_top_at": "zone-boundary point k = (0, 0, 0.5)", "distance_to_the_next_valence_band_eV": 1.59}, "structure": {"cell": {"a": 7.178, "b": 12.425, "c": 8.031, "beta": 107.3}, "sites": [["Nd", "2a", 0, 0, 0], ["Dy", "4g", 0, 0.3333, 0], ["In", "2d", 0, 0.5, 0.5], ["In", "4h", 0, 0.165, 0.5], ["Se", "4i", 0.2726, 0, 0.7898], ["Se", "8j", 0.2422, 0.1713, 0.2131]], "relaxed_in": "r²SCAN+rVV10", "starting_structure": "a calculated one from the Alexandria database"}, "ground_state": {"method": "r²SCAN+rVV10", "program": "our DFT code", "energy_above_hull_meV_per_atom": 55, "magnetic_order_without_4f_moments": "none"}, "notes_on_the_results": {"notes": ["The remaining notes are on the crystal's structure and ground state.", "At its size, the gap in r²SCAN+rVV10 is typically 20 to 40% too narrow, by our tests, and can be under half the real one."]}, "run_times": {"this_property": ["Our DFT code, r²SCAN+rVV10 single point with band energies, 6 runs (12 atoms, 84 k-points): from 10 s (bands at 55 k-points) to 24 s (bands at 320 k-points) on 16 vCPUs, summing to 1.8 min.", "BoltzTraP2, band interpolation and Boltzmann transport (12 atoms, 5 bands, 690 irreducible k-points): 19 s on 4 vCPUs (AMD EPYC).", "Together these used 30 vCPU-minutes."]}}